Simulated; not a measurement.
{"formula": "PbCu2SiS4", "space_group": "P3_221", "property": "electric field gradients and quadrupole couplings", "method": {"name": "r²SCAN", "program": "dft", "known_error": "In our tests on 74 crystals, 83 quadrupole couplings of various elements lay typically 10% from the measured ones, and within 25% four times in five, though small ones can be far off."}, "notes": ["The gradients are for atoms at rest. Vzz is the tensor's principal value of largest size. A coupling is the size of eQVzz/h, for the isotope's tabulated quadrupole moment Q (Stone, IAEA, INDC(NDS)-0833, 2021). A site's number counts its element's sites in the structure's order.", "Spin–orbit coupling is left out, which can move the gradients at and beside Pb. In our tests it moved some heavy elements' by next to nothing, and Bi's in Bi₂Se₃ by over half.", "We haven't compared a gradient at Pb with measurement, so the known error doesn't cover it.", "The remaining notes are on the crystal's structure and ground state.", "r²SCAN puts Cu's and Ag's filled d levels too high, so such a compound's gap is typically 0.6 to 1.1 eV too narrow, and can close.", "With spin–orbit coupling a gap in r²SCAN is usually too narrow, so it needn't be nearer the real one than the gap without."], "caution": "Some of these results are doubtful; see the notes after them.", "values": {"sites": {"Pb": {"Vzz_1e21_V_per_m2": -6.26, "asymmetry": 0.98}, "Cu": {"Vzz_1e21_V_per_m2": -2.05, "asymmetry": 0.45, "Vzz_axis": "at 27° to its shortest bond (to S)", "isotope": "63Cu", "quadrupole_coupling_size_MHz": 10.9, "highest_NQR_line_MHz": 5.65}, "Si": {"Vzz_1e21_V_per_m2": 0.54, "asymmetry": 0.92}, "S1": {"Vzz_1e21_V_per_m2": 8.5, "asymmetry": 0.24, "isotope": "33S", "quadrupole_coupling_size_MHz": 14.3, "highest_NQR_line_MHz": 7.2}, "S2": {"Vzz_1e21_V_per_m2": 8.34, "asymmetry": 0.41, "isotope": "33S", "quadrupole_coupling_size_MHz": 14.0, "highest_NQR_line_MHz": 7.19}}}, "structure": {"cell": {"a": 6.056, "c": 15.127}, "sites": [["Pb", "3a", 0.4683, 0, "2/3"], ["Cu", "6c", 0.0873, 0.4298, 0.5776], ["Si", "3b", 0.2787, 0, "1/6"], ["S", "6c", 0.028, 0.5082, 0.9445], ["S", "6c", 0.0959, 0.7698, 0.5019]], "relaxed_in": "r²SCAN", "starting_structure": "a calculated one from the Materials Project"}, "ground_state": {"method": "r²SCAN", "program": "dft", "energy_above_hull_meV_per_atom": 17, "magnetic_order": "none"}, "notes_on_the_results": {"notes": ["By Löwdin's projections, Cu's d orbitals hold 9.81 electrons, and dxy + dx²−y² − (dxz + dyz)/2 − dz² is +0.02, with z along the axis of Vzz. These counts move charge from anions to cations, so they compare only between sites with like neighbours, and to about 0.03 electron. A positive imbalance makes Vzz more positive, but uneven p orbitals, which aren't counted, often outweigh it.", "Where the asymmetry is near 1, Vzz's sign and axis say little."]}, "run_times": {"this_property": ["r²SCAN single point with electric field gradients (24 atoms, 72 k-points): 32 s on 4 vCPUs (AMD EPYC).", "r²SCAN single point (24 atoms, 72 k-points): 46 s on 4 vCPUs (AMD EPYC).", "Together these used 5.2 vCPU-minutes."]}}